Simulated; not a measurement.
{"step": "SiCH3* → CH3* + Si*", "face": "NiSi₂(111)", "about": "Part of a network of reactions for the thermal atomic layer deposition of NiSi2 on itself. The slab was cut from the crystal at rev-vdW-DF2's lattice (a = 5.437 Å), and is 10.9 Å thick, with its lowest 50% of atoms held and Si outermost. In rev-vdW-DF2 it had the lowest surface energy of 18 endings of 9 low-index faces that aren't polar, each in its smallest cell, at chemical potentials midway between those of the film's equilibria with its two neighbouring solids. In rev-vdW-DF2's tests of this slab with Cl, CO and an adatom, a finer k-mesh than the energies' moved an energy of adsorption by up to 0.02 eV (2.5%), a wider cell (where the site was the same) by 0.009 eV (1.1%), and more held layers by 0.01 eV (1.2%), where the percentages are of those energies' mean size.", "method": "Plane-wave PAW DFT in our DFT code. rev-vdW-DF2 made the structures and vibrations, from starts that learned potentials proposed, and r²SCAN+rVV10, optB88-vdW and RPBE are single points on those structures. optB88-vdW is close kin to rev-vdW-DF2, so their agreement shows little, and RPBE has no dispersion, so it binds large fragments too weakly. A star marks what is adsorbed. Each fragment is alone in its cell on a clean face, where a film that grows is crowded and rough. Energies are electronic, with no zero-point energy unless they say so. The slab is Ni36Si72, with its lowest 54 atoms held, in a cell of 1.15 nm² by 27.5 Å, with a dipole correction. Its k-mesh is 2×2 shifted for structures and 3×3 shifted for energies, which are extrapolated from a Gaussian smearing of 0.2 eV. Each energy had a search for lower electronic states. rev-vdW-DF2's also tested for a magnet, and the other methods have spin only where it found one. Wavenumbers are with the slab held still, so by the reduced mass the stretch of a bond to one of its atoms is too low, by up to about half where that atom is much the lighter. Reactants and products are each at their lowest found, and apart, from runs that aren't among those timed here. Atoms count as bonded within 1.22 times the sum of their covalent radii plus 0.1 Å, and hollows of different stacking aren't told apart.", "search": "The learned potential PET-MAD began 18 scans and 40 guesses with the bonds half made, and refined the lowest, which it also tried at 24 other places. Another learned potential climbed from 32 copies of the lowest tops. DFT tried 2 of the lowest paths, and a lower one may exist. Moves between sites and conformers are taken to be faster than the step. One calculator jumped between all these structures, which is the likely cause of any warning on its trajectory's energy.", "known_errors": ["Against 15 barriers of small molecules on Ru, Rh, Ir and NiAl, derived from measurements (three are those of functionals that match molecular beams, one of them RPBE), the mean absolute error was 0.41 eV (46% of the mean size) in rev-vdW-DF2, 0.50 (55%) in r²SCAN+rVV10, 0.35 (39%) in optB88-vdW and 0.16 (18%) in RPBE. On average rev-vdW-DF2 put the 7 from the gas 0.56 eV (77%) too low, the 5 splittings on the surface 0.29 eV (31%) too low and the 3 recombinations 0.28 eV (22%) too high. In rev-vdW-DF2, 29 differences between them of over 0.2 eV (0.87 on average) were 58% off, and 86% had the right sign. So rev-vdW-DF2 missed our pass mark (0.2 eV and 25%, with differences under 50% off and 85% right in sign). RPBE met it. Trends between faces are barely tested. No measured case had a halogen, a precursor or a large ligand, or was on Mo or a silicide.", "A random 162 steps were searched again on PET-MAD alone, about three times as hard and from another seed. In rev-vdW-DF2 its top was over 0.1 eV lower (about 14% of a typical barrier) in 24, and that much higher in 11. Only 10 of the lower ones were converged saddles that lead to the products, and those were at most 0.5 eV lower.", "As a test of the program alone, VASP made r²SCAN+rVV10 single points on the same structures for 1099 steps of smaller fragments without spin. Its barriers differed from our DFT code's by a mean 0.004 eV (0.6% of their mean size), and by at most 0.03."], "outcome": "The top is a saddle that was converged on DFT's forces, with a negative curvature along its mode. DFT relaxations from its two sides gave the structures before and after it. Those could stop at 0.05 eV/Å, so either may be a shelf and no true minimum.", "top_above_the_reactants_eV": {"rev-vdW-DF2": 0.99, "r²SCAN+rVV10": 1.12, "optB88-vdW": 1.01, "RPBE": 1.1, "range": "0.13 eV, 12% of their mean size (0.13 eV without RPBE)"}, "reaction_energy_eV": {"rev-vdW-DF2": -0.48, "r²SCAN+rVV10": -0.48, "optB88-vdW": -0.52, "RPBE": -0.39, "range": "0.13 eV, 28% of their mean size (0.04 eV without RPBE)", "signs": "agree"}, "rates": {"about": "By transition-state theory, at kT/h over the highest in free energy of the top and the two sides, with no tunnelling, diffusion or count of equivalent paths. Where two fragments meet, a constant is per site, and is to be multiplied by both coverages. The adsorbate's atoms vibrate harmonically on a rigid slab, with imaginary modes and those under 50 cm⁻¹ raised to that, which understates the entropy of what is loosely bound.", "°C": [200, 300, 400], "forward": {"rev-vdW-DF2_zero_point_change_to_the_top_eV": -0.05, "rev-vdW-DF2_prefactor_over_the_top_at_300_°C_per_s": "3.1e+12", "log10_rate_constant_per_s": {"rev-vdW-DF2": [2.5, 4.3, 5.5], "r²SCAN+rVV10": [1.2, 3.2, 4.6], "optB88-vdW": [2.3, 4.1, 5.4], "RPBE": [1.3, 3.3, 4.7], "range": [1.3, 1.1, 0.9], "range_without_RPBE": [1.3, 1.1, 0.9]}}, "backward": {"rev-vdW-DF2_zero_point_change_to_the_top_eV": -0.05, "rev-vdW-DF2_prefactor_over_the_top_at_300_°C_per_s": "8.1e+12", "log10_rate_constant_per_s": {"rev-vdW-DF2": [-2.3, 0.4, 2.3], "r²SCAN+rVV10": [-3.6, -0.7, 1.4], "optB88-vdW": [-3.0, -0.2, 1.8], "RPBE": [-2.5, 0.2, 2.1], "range": [1.3, 1.1, 0.9], "range_without_RPBE": [1.3, 1.1, 0.9]}}}, "in_rev-vdW-DF2": {"apart": {"SiCH3*": "Si to 1 Ni and 3 Si", "CH3*": "C to 1 Si", "Si*": "Si to 1 Ni and 3 Si"}, "along_the_path": {"before": {"eV_against_the_top_on_the_structures_mesh": -0.9, "parting_C1–Si5_Å": 1.9, "bonded": "Si to 1 Ni and 2 Si"}, "top": {"eV_against_the_top_on_the_structures_mesh": 0.0, "parting_C1–Si5_Å": 2.22, "bonded": "C to 1 Si; Si to 1 Ni and 3 Si"}, "after": {"eV_against_the_top_on_the_structures_mesh": -0.77, "parting_C1–Si5_Å": 3.25, "bonded": "C to 1 Si; Si to 1 Ni and 2 Si"}}, "at_the_top": {"bonds_to_the_slab_Å": {"C1–Si(s)": [2.25], "Si5–Ni(s)": [2.38], "Si5–Si(s)": [2.49, 2.49, 2.77]}, "own_bonds_Å": {"C1–H2": 1.11, "C1–H3": 1.1, "C1–H4": 1.1, "C1–Si5": 2.22}, "bader_charge_e": -0.07, "bader_charges_e": {"C1": -0.61, "H2": 0.04, "H3": 0.05, "H4": 0.05, "Si5": 0.4}, "work_function_eV": {"clean": 4.74, "with_it": 4.41}, "d_band_centre_of_the_bonded_atoms_when_clean_eV": -2.67, "largest_move_of_a_slab_atom_Å": 0.17, "wavenumbers_cm-1": "274i 81 156 170 239 243 334 620 680 1195 1366 1371 2835 2956 3033", "structure_Å": "C1 0.00 0.00 2.28; H2 0.95 -0.55 2.08; H3 -0.60 -0.70 2.87; H4 0.31 0.87 2.88; Si5 -1.79 1.04 1.48; Si(s) 0.25 -0.14 0.04; Ni(s) -1.58 0.92 -0.89; Si(s) -1.57 3.10 0.11; Si(s) -3.47 -0.19 0.11"}}, "run_times": ["a search for a fragment's poses with the learned potential PET-MAD (113 atoms): 285 s on 16 vCPUs (AMD EPYC).", "a search for a step's saddles with the learned potential PET-MAD (113 atoms): 1,276 s on 16 vCPUs (AMD EPYC).", "rev-vdW-DF2 search for a saddle and its ends in our DFT code, with the learned potential PET-MAD choosing the steps (113 atoms): 681 s on 16 vCPUs (AMD EPYC).", "rev-vdW-DF2 relaxation of a slab in our DFT code (108 atoms): 33 s on 16 vCPUs (AMD EPYC).", "rev-vdW-DF2 single point on a slab in our DFT code, with a search for lower electronic states, 3 runs (108 to 113 atoms): 26 to 493 s each on 16 vCPUs (AMD EPYC, Intel Xeon).", "r²SCAN+rVV10 single point on a slab in our DFT code, with a search for lower electronic states, 2 runs (108 to 113 atoms): 128 to 316 s each on 16 vCPUs (AMD EPYC, Intel Xeon).", "optB88-vdW single point on a slab in our DFT code, with a search for lower electronic states, 2 runs (108 to 113 atoms): 47 to 187 s each on 16 vCPUs (AMD EPYC, Intel Xeon).", "RPBE single point on a slab in our DFT code, with a search for lower electronic states, 2 runs (108 to 113 atoms): 45 to 72 s each on 16 vCPUs (AMD EPYC, Intel Xeon).", "searches for saddles and their ends with a learned potential, and not DFT (113 atoms): 24 s on one shared H100.", "rev-vdW-DF2 force constants of an adsorbate by finite differences in our DFT code (113 atoms): 445 s on 16 vCPUs (AMD EPYC)."]}